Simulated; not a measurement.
{"formula": "MgNiF6", "space_group": "R-3", "property": "lattice thermal conductivity", "of": {"temperature_K": 300}, "method": {"name": "the phonons' Boltzmann equation with three-phonon, four-phonon and isotope scattering, and wave-like tunnelling between branches, on forces from r²SCAN+U", "program": "The DFT code, phono3py 4.13 and FourPhonon 1.3, with our own scripts for the force constants", "known_error": "In our test of r²SCAN near 300 K on 44 crystals that are bonded in three dimensions, it lay typically 13% above single crystals' measured values and 50% above polycrystals', and one in ten was off by a factor of 2."}, "notes": ["The conductivity is a mean over directions, for the perfect lattice as it is at 0 K, whether or not that survives to this temperature.", "The force constants were fitted to the forces in 170 randomly displaced supercells, with Born charges found by perturbation theory with r²SCAN+U.", "The strongest bonds set the cubic forces' share, which says little of a loosely held atom.", "The carriers' medians are weighted by the heat that each mode carries, and that of the free path needn't be the product of the other two. These medians follow whichever modes still carry the heat, so more scattering can raise them.", "Branches are counted from the lowest at each wavevector.", "The phonons' mesh has 1,089 wavevectors, and a listed mode's share of the heat is that of all its equivalent wavevectors together. The modes nearest Γ also stand for the longer waves that the mesh misses, so their shares, and those of the lowest frequencies, depend on the mesh.", "Tunnelling between branches is in the conductivity, and is left out of the shares of the heat and of the medians.", "The crystal is taken as perfectly ordered, and any mixing of its elements on one kind of site, as in a solid solution, would usually lower the conductivity, and greatly if their masses differ widely.", "Wavevectors q are in the reciprocal axes of the conventional cell.", "The remaining notes are on the crystal's structure and ground state.", "In a compound of low-spin Fe, Co or Ni without moments, the gap in r²SCAN+U can be too wide as well as too narrow."], "values": {"conductivity_W_per_m_K": 11, "conductivity_by_axis_W_per_m_K": {"a": 9.4, "b": 9.4, "c": 13}, "isotopically_pure_conductivity_W_per_m_K": 11, "conductivity_in_100_nm_grains_W_per_m_K": 7.4, "conductivity_by_axis_within_one_100_nm_grain_W_per_m_K": {"a": 6.7, "b": 6.7, "c": 8.8}, "frequency_below_which_heat_is_carried_in_100_nm_grains_cm-1": {"50%": 84, "90%": 272}, "percent_of_heat_by_the_lowest_three_branches_in_100_nm_grains": 82, "lattice_thermal_diffusivity_mm2_per_s": 3.6, "isochoric_heat_capacity_MJ_per_m3_K": 2.94, "heat_carriers": {"median_free_path_nm": 37, "median_speed_km_per_s": 3.4, "median_lifetime_ps": 10, "percent_of_heat_capacity_that_carries_half_the_heat": 1.8}, "frequency_below_which_heat_is_carried_cm-1": {"50%": 77, "90%": 156}, "percent_of_heat_by_frequency_cm-1": {"0 to 50": 23, "50 to 100": 52, "100 to 150": 15, "150 to 200": 2, "200 to 250": 1, "250 to 300": 2, "300 to 350": 3, "over 350": 3}, "percent_of_heat_by_branch": {"1": 39, "2": 31, "3": 17, "4": 1, "5": 2, "6": 2, "7 to 24": 8}, "modes_that_carry_the_most_heat": [{"branch": 1, "at": "q = (1/11, 0, 0)", "equivalent_wavevectors": 6, "frequency_cm-1": 22, "speed_km_per_s": 4.4, "lifetime_ps": 52, "percent_of_heat": 4.2}, {"branch": 2, "at": "q = (1/11, 0, 0)", "equivalent_wavevectors": 6, "frequency_cm-1": 27, "speed_km_per_s": 5.3, "lifetime_ps": 24, "percent_of_heat": 2.8}, {"branch": 3, "at": "q = (1/11, 0, 0)", "equivalent_wavevectors": 6, "frequency_cm-1": 37, "speed_km_per_s": 6.0, "lifetime_ps": 15, "percent_of_heat": 2.2}, {"branch": 3, "at": "q = (1/11, 0, 1/3)", "equivalent_wavevectors": 6, "frequency_cm-1": 62, "speed_km_per_s": 5.4, "lifetime_ps": 15, "percent_of_heat": 1.8}, {"branch": 3, "at": "q = (0, 0, 1/3)", "equivalent_wavevectors": 2, "frequency_cm-1": 48, "speed_km_per_s": 5.5, "lifetime_ps": 31, "percent_of_heat": 1.8}, {"branch": 2, "at": "q = (0, 1/11, 1/3)", "equivalent_wavevectors": 6, "frequency_cm-1": 35, "speed_km_per_s": 4.1, "lifetime_ps": 25, "percent_of_heat": 1.8}, {"branch": 1, "at": "q = (1/11, 0, 1/3)", "equivalent_wavevectors": 6, "frequency_cm-1": 28, "speed_km_per_s": 2.5, "lifetime_ps": 53, "percent_of_heat": 1.4}, {"branch": 3, "at": "q = (0, 1/11, 1/3)", "equivalent_wavevectors": 6, "frequency_cm-1": 70, "speed_km_per_s": 5.9, "lifetime_ps": 9.7, "percent_of_heat": 1.4}], "heat_capacity_weighted_anharmonic_linewidth_percent_of_frequency": 1.8, "cubic_forces_at_classical_thermal_displacements_percent_of_harmonic": 16, "four_phonon_percent_of_heat_carrying_phonons_scattering": 10, "tunnelling_percent_of_conductivity": 3}, "structure": {"cell": {"a": 4.831, "c": 13.021}, "sites": [["Mg", "3a", 0, 0, 0], ["Ni", "3b", 0, 0, 0.5], ["F", "18f", 0.0193, 0.3086, 0.5789]], "relaxed_in": "r²SCAN+U (U = 2.4 eV on Ni)", "starting_structure": "a calculated one from the Materials Project"}, "ground_state": {"method": "r²SCAN+U", "program": "dft", "energy_above_hull_meV_per_atom": 0, "magnetic_order": "none"}, "notes_on_the_results": {"notes": ["The conductivity would be 11% higher without four-phonon scattering, and 1% higher in the relaxation-time approximation.", "Our own correction for the longest sound waves, which phono3py's mesh samples poorly, gives 9% of the conductivity.", "The grains' walls are taken to scatter every phonon. The conductivity in grains includes 0.34 W/(m K) of tunnelling, which was calculated again with the walls' scattering added to the modes' widths. The values by axis within one grain include tunnelling.", "Tunnelling isn't calculated again for the mean values without four-phonon scattering and with one isotope of each element, but is held at 0.34 W/(m K).", "By the fitted force constants, the lowest optical mode at Γ is 151 cm⁻¹, with 100% of its kinetic energy on F; and the lowest mode of the waves that double the cell, at q = (0, 1/2, 1), is 89 cm⁻¹, moving the atoms mostly perpendicular to c, with 55% of its kinetic energy on F, 33% on Ni and 12% on Mg. A mode can be low because its atoms are heavy, so these shares needn't show which atom is held most loosely.", "A separate calculation of its harmonic spectrum, by frozen waves, found no imaginary mode at its own wavevectors."]}, "run_times": {"this_property": ["Drawing of randomly displaced supercells: 2 s on 4 vCPUs (AMD EPYC).", "r²SCAN+U single point, 174 runs: from 8 s (24 atoms, 12 k-points) to 27 s (40 atoms, 16 k-points) on 4 vCPUs (AMD EPYC), summing to 44 min.", "r²SCAN+U DFPT permittivity and Born charges with their ground state (8 atoms, 196 k-points, further k-points of its own for the field's response): 13 s on 16 vCPUs (AMD EPYC).", "phono3py and FourPhonon, phonon Boltzmann transport with three-phonon scattering and randomly sampled four-phonon processes, after a fit of force constants to given forces (8 atoms, 1,089 three-phonon q-points): 6.3 min on 16 vCPUs (AMD EPYC).", "Together these used 4.7 vCPU-hours."]}}